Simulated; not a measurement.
{"formula": "W3Al", "space_group": "Cmmm", "property": "relaxed structure and formation energy", "method": {"name": "r²SCAN", "program": "our DFT code", "known_error": "On alloys and other crystals with few anions or none in our tests, it missed measured formation enthalpies by 0.05 eV per atom and volumes by 1.5% on average. Its competing phases and elements may have used any of our builds. Put on one zero, their energies agreed within 0.13 meV per atom in nine of ten, but about one magnetic run in fifty ended in another state."}, "notes": ["A learned potential took the relaxation's first steps, and DFT finished it. No distortion of lower symmetry was looked for, except any that an order of spins or orbitals brings, so the crystal may be unstable against one.", "The values with spin–orbit coupling rest on a further run, with no atom moved. All the others leave it out. In our tests on six compounds, our DFT code and VASP differed by 0.01 eV per atom on average in the coupling's effect on the formation energy.", "The hull is built from a list of measured and predicted phases of these elements, in the same method. Most of those were relaxed by a learned potential and then loosely by DFT, which in a few left the potential's cell as it was.", "In our tests the cohesive energies of 22 transition metals missed by 0.4 eV per atom on average, and a compound carries its elements' errors in proportion.", "The states at the Fermi level are averaged over about 0.1 eV.", "A label such as W1 counts that element's sites, in the structure's order.", "The formation energy is relative to bcc W and fcc Al."], "structure": {"cell": {"a": 3.194, "b": 4.468, "c": 8.738}, "sites": [["W", "2a", 0, 0, 0], ["W", "4l", 0, 0.5, 0.2532], ["Al", "2d", 0, 0, 0.5]], "relaxed_in": "r²SCAN", "before_relaxation": {"source": "a calculated one from the Alexandria database", "space_group": "Cmmm", "cell": {"a": 3.215, "b": 4.484, "c": 8.79}, "sites": [["W", "2a", 0, 0, 0], ["W", "4l", 0, 0.5, 0.2535], ["Al", "2d", 0, 0, 0.5]]}}, "values": {"formation_energy_eV_per_atom": 0.001, "energy_above_hull_meV_per_atom": 83, "cohesive_energy_eV_per_atom": 6.87, "band_gap_eV": 0.0, "states_at_fermi_level_per_eV_per_atom": 0.4, "unenhanced_sommerfeld_coefficient_mJ_per_K2_per_mol_of_atoms": 0.95, "density_g_per_cm3": 15.41, "volume_Å3_per_atom": 15.58, "magnetic_order": "none", "formation_energy_with_spin_orbit_eV_per_atom": 0.012, "band_gap_with_spin_orbit_eV": 0.0, "states_at_fermi_level_with_spin_orbit_per_eV_per_atom": 0.41, "dimensions_of_bonding": 3, "is_polar": false, "nearest_neighbours_Å": {"W–Al": 2.68, "W–W": 2.73}, "neighbours": {"W1": "14 W (8 at 2.73 to 2.75 and 6 at 3.14 to 3.19 Å)", "W2": "4 Al (2 at 2.68 and 2 at 3.10 Å) and 10 W (6 at 2.73 to 2.75 and 4 at 3.14 to 3.19 Å)", "Al": "8 W (4 at 2.68 and 4 at 3.10 Å) and 4 Al at 2.75 Å"}, "lowest_mixture_of_other_formulas": [{"formula": "W", "share_of_atoms": 0.656}, {"formula": "W3Al8", "space_group": "C2/m", "share_of_atoms": 0.344, "formation_energy_eV_per_atom": -0.2, "structure_is_by_analogy": true}], "energy_above_that_mixture_meV_per_atom": 70}, "notes_on_the_results": {"notes": ["The crystal lies 83 meV per atom above another structure of this formula, one built by analogy with a form of Mo₃Al, in space group Pm-3n. That structure has a formation energy of −0.082 eV per atom and 15.3 Å³ per atom, and is listed with 8 atoms in its primitive cell. On its own mesh of k-points, that structure's gap is zero in r²SCAN.", "No lower state came from starting with parallel spins."]}, "run_times": {"relaxation_and_ground_state": ["The learned potential PET-MAD, first guess at the structure, which DFT may not use (4 atoms): 14 s on 4 vCPUs (AMD EPYC).", "Our DFT code, r²SCAN single point, 4 runs (4 atoms): from 6 s (144 k-points, spin-polarised) to 9 s (484 k-points, spin-polarised, light settings) on 4 vCPUs (Intel Xeon), summing to 29 s.", "Our DFT code, r²SCAN relaxation (4 atoms, 576 k-points, 5 steps): 21 s on 4 vCPUs (Intel Xeon).", "Our DFT code, r²SCAN relaxation (4 atoms, 3,456 k-points, 6 steps): 19 s on 16 vCPUs (Intel Xeon).", "Our DFT code, r²SCAN single point with band energies (4 atoms, 784 k-points, bands at 556 k-points): 25 s on 4 vCPUs (Intel Xeon).", "Our DFT code, r²SCAN single point with density of states (4 atoms, 3,087 k-points): 14 s on 16 vCPUs (Intel Xeon).", "Our DFT code, r²SCAN+SOC single point with density of states (4 atoms, 3,087 k-points): 26 s on 16 vCPUs (Intel Xeon).", "Together these used 22 vCPU-minutes."]}}